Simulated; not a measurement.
{"formula": "Y2MgCoO6", "space_group": "R-3", "property": "magnetic ground state among collinear orders", "method": {"name": "r²SCAN+U (U = 2.3 eV on Co)", "program": "dft", "known_error": "On oxides and halides with a U in our tests, it told rightly whether a magnet has a net moment or is an antiferromagnet in 158 of 184, missed measured ordered moments by 0.3 μB on average, and gave an order to 10 of 11 that really have none. Its competing phases and elements may have used any of our builds. Put on one zero, their energies agreed within 0.13 meV per atom in nine of ten, but about one magnetic run in fifty ended in another state."}, "notes": ["The moments are spins alone, and a site's is that within a sphere whose radius is about 0.4 of its atom's shortest bond.", "In our tests on oxides, the gap in r²SCAN with a U missed measured ones by 0.5 eV on average, and was about as often too wide as too narrow."], "caution": "Some of these results are doubtful; see the notes after them.", "values": {"magnetic_order": "antiferromagnetic", "kind_of_order_is_decided_in_this_method": true, "net_moment_μB_per_formula_unit": 0.0, "site_moments_μB": {"Co": [0.96, -0.96]}, "list_of_orders": [{"order": "the ground state's order (spins opposed in all of the Co–Co pairs at 5.24 Å)", "energy_meV_per_magnetic_atom": -0.8}, {"order": "spins opposed in 2/3 of the Co–Co pairs at 5.24 Å", "energy_meV_per_magnetic_atom": -0.6}, {"order": "spins opposed in 1/3 of the Co–Co pairs at 5.24 Å", "energy_meV_per_magnetic_atom": -0.5}, {"order": "parallel spins", "energy_meV_per_magnetic_atom": 0}]}, "structure": {"cell": {"a": 5.401, "c": 12.645}, "sites": [["Y", "6c", 0, 0, 0.2568], ["Mg", "3a", 0, 0, 0], ["Co", "3b", 0, 0, 0.5], ["O", "18f", 0.02, 0.4229, 0.2499]], "relaxed_in": "r²SCAN+U (U = 2.3 eV on Co)", "starting_structure": "a calculated one from the Alexandria database"}, "ground_state": {"method": "r²SCAN+U", "program": "dft", "energy_above_hull_meV_per_atom": 59}, "notes_on_the_results": {"notes": ["By their coarse meshes of k-points, the list's energies can be several meV off.", "The lowest orders that were compared lie within 1 meV per magnetic atom of each other, so in this method the crystal would order only below about 10 K, if at all, unless other pairs of spins couple more strongly.", "Spins are opposed in all of the Co–Co pairs at 5.24 Å and in none at 5.40 Å. The spins form alternating (001) layers, 4.2 Å apart.", "This is the lowest state found from nine collinear starts. The list's distances and energies, per Co, are from rougher runs with fewer k-points, on the structure relaxed from parallel spins. With the full k-points, and relaxed only where that promised a gain, this state lies 0.8 meV per Co below parallel spins. Relaxing this order promised next to no gain, so its structure is the one to which the parallel start relaxed. The list leaves out the state without moments, which lies at +629.", "The electrons with a U may settle in several states, and this is the lowest that a search found in this cell. A run that starts from free atoms' orbitals, with high parallel spins, ends instead in a metal with moments of 2.5 μB. That lies 102 meV per atom above the lowest state that a search of the orbitals finds, with both on a starting guess that a learned potential had relaxed and DFT hadn't."]}}